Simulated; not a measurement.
{"formula": "AuInCrTe3", "space_group": "Cmcm", "property": "magnetic ground state among collinear orders", "method": {"name": "r²SCAN+rVV10", "program": "dft", "known_error": "On metals of V to Ni other than oxides and halides in our tests, it told rightly whether a magnet has a net moment or is an antiferromagnet in 82 of 96, made strong magnets' net moments 14% too large on average, and gave moments to 13 of 22 that have no magnetic order. Its competing phases and elements may have used any of our builds. Put on one zero, their energies agreed within 0.13 meV per atom in nine of ten, but about one magnetic run in fifty ended in another state."}, "notes": ["The moments are spins alone, and a site's is that within a sphere whose radius is about 0.4 of its atom's shortest bond.", "A label such as Te1 counts that element's sites, in the structure's order.", "The values with spin–orbit coupling rest on a further run, with no atom moved and the spins started along c. All the others leave it out.", "Plain r²SCAN's moments in the antiferromagnetic metals that we tested were about right where the measured ones are large, but 1 to 2 μB too high where those are about 2 μB or less. Plain r²SCAN also gives moments, small or large, to many metals that have no magnetic order."], "caution": "Some of these results are doubtful; see the notes after them.", "values": {"magnetic_order": "antiferromagnetic", "kind_of_order_is_decided_in_this_method": true, "net_moment_μB_per_formula_unit": 0.0, "site_moments_μB": {"Cr": [3.29, -3.29], "Te1": [0.1, -0.1], "Te2": [0.09, -0.09]}, "with_spin_orbit": {"sizes_of_spin_moments_μB": {"Cr": 3.28}}, "without_it_on_the_same_k_points": {"sizes_of_spin_moments_μB": {"Cr": 3.27}}, "list_of_orders": [{"order": "the ground state's order (spins opposed in none of the Cr–Cr pairs at 5.59 Å and all at 7.21 Å)", "energy_meV_per_magnetic_atom": -7.7}, {"order": "parallel spins", "energy_meV_per_magnetic_atom": 0}, {"order": "spins opposed in all of the Cr–Cr pairs at 5.59 Å and all at 7.21 Å", "energy_meV_per_magnetic_atom": 9.2}, {"order": "spins opposed in half of the Cr–Cr pairs at 5.59 Å and all at 7.21 Å", "energy_meV_per_magnetic_atom": 13.3}]}, "structure": {"cell": {"a": 4.074, "b": 13.683, "c": 11.232}, "sites": [["Au", "4c", 0, 0.3453, 0.25], ["In", "4c", 0, 0.7038, 0.25], ["Cr", "4a", 0, 0, 0], ["Te", "4c", 0, 0.0394, 0.25], ["Te", "8f", 0, 0.3667, 0.0174]], "relaxed_in": "r²SCAN+rVV10", "starting_structure": "a calculated one from the Open Quantum Materials Database"}, "ground_state": {"method": "r²SCAN+rVV10", "program": "dft", "energy_above_hull_meV_per_atom": 79}, "notes_on_the_results": {"notes": ["By their coarse meshes of k-points, the list's energies can be several meV off.", "Spins are parallel out to 6.94 Å, and opposed in all of the Cr–Cr pairs at 7.14 Å and in none at 8.15 Å. The spins form alternating (010) layers, 6.8 Å apart. The pairs that Te bridges at over 140° are Cr–Te–Cr at 5.62 Å (158°), all parallel.", "This is the lowest state found from ten collinear starts. The list's distances and energies, per Cr, are from rougher runs with fewer k-points, on the structure relaxed from parallel spins. With the two compared states relaxed and with the full k-points, this state lies 11.1 meV per Cr below parallel spins. The list leaves out further states, from +19.3 up."]}}